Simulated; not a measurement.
{"formula": "Hf2NiSi2", "space_group": "P4/mbm", "property": "Bader charges", "method": {"name": "r²SCAN, with Bader's analysis of the density", "program": "our DFT code", "known_error": "In our tests on over 100 crystals, our DFT code's and VASP's mean charges of an element differed by 0.01 e in the median, and by about 0.3 e at most, in perchlorates, where our DFT code's match a calculation with all the electrons."}, "notes": ["A Bader charge is not an oxidation state: in a salt it's usually smaller, and in an alloy it also counts how the atoms share the space.", "Our own script averages the atoms' charges, and gives any maximum of the density on a bond between two like atoms of a non-metal or metalloid to those atoms.", "Electrons between the atoms, as in an electride, count as an atom's unless the density has a maximum there.", "The values leave out spin–orbit coupling."], "caution": "The crystal's structure or ground state is in some doubt; see the notes after the results.", "structure": {"cell": {"a": 6.181, "c": 4.062}, "sites": [["Hf", "4g", 0.1722, 0.6722, 0], ["Ni", "2b", 0, 0, 0.5], ["Si", "4h", 0.3654, 0.8654, 0.5]], "relaxed_in": "r²SCAN", "starting_structure": "a calculated one from the Alexandria database"}, "values": {"mean_charges_e": {"Hf": 1.43, "Ni": -0.71, "Si": -1.08}, "mean_basin_volumes_Å3": {"Hf": 14.1, "Ni": 15.3, "Si": 17.1}}, "ground_state": {"method": "r²SCAN", "program": "our DFT code", "energy_above_hull_meV_per_atom": 115, "magnetic_order": "none"}, "notes_on_the_results": {"notes": ["The remaining notes are on the crystal's structure and ground state.", "The crystal lies 115 meV per atom above another structure of this formula, one from Alexandria in space group C2/m."]}, "run_times": {"this_property": ["Our DFT code, r²SCAN single point with Bader charges (10 atoms, 588 k-points): 51 s on 4 vCPUs (Intel Xeon)."]}}